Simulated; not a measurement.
{"formula": "YRh2GaGe", "space_group": "I4mm", "property": "relaxed structure and formation energy", "method": {"name": "r²SCAN", "program": "dft", "known_error": "On alloys and other crystals with few anions or none in our tests, it missed measured formation enthalpies by 0.05 eV per atom and volumes by 1.5% on average. Its competing phases and elements may have used any of our builds. Put on one zero, their energies agreed within 0.13 meV per atom in nine of ten, but about one magnetic run in fifty ended in another state."}, "notes": ["A learned potential took the relaxation's first steps, and DFT finished it. No distortion of lower symmetry was looked for, except any that an order of spins or orbitals brings, so the crystal may be unstable against one.", "The hull is built from a list of measured and predicted phases of these elements, in the same method. Most of those were relaxed by a learned potential and then loosely by DFT, which in a few left the potential's cell as it was.", "In our tests the cohesive energies of 22 transition metals missed by 0.4 eV per atom on average, and a compound carries its elements' errors in proportion.", "The states at the Fermi level are averaged over about 0.1 eV.", "The formation energy is relative to hcp Y (ferromagnetic in r²SCAN, unlike the real metal; the moments lower that metal by about 40 meV per Y atom), fcc Rh, α-Ga and diamond Ge.", "Our list of phases has no other structure of this formula, so none was compared."], "values": {"formation_energy_eV_per_atom": -0.942, "energy_above_hull_meV_per_atom": 0, "cohesive_energy_eV_per_atom": 5.29, "band_gap_eV": 0.0, "states_at_fermi_level_per_eV_per_atom": 0.36, "unenhanced_sommerfeld_coefficient_mJ_per_K2_per_mol_of_atoms": 0.84, "density_g_per_cm3": 8.29, "volume_Å3_per_atom": 17.52, "magnetic_order": "none", "dimensions_of_bonding": 3, "is_polar": true, "nearest_neighbours_Å": {"Rh–Ge": 2.42, "Rh–Ga": 2.45, "Y–Ga": 3.2}, "neighbours": {"Y": "4 Ga at 3.20 Å, 4 Ge at 3.20 Å and 8 Rh (4 at 3.26 and 4 at 3.30 Å) [1 more Ge at 3.81 Å]", "Rh": "2 Ge at 2.42 Å, 2 Ga at 2.45 Å, 4 Rh at 2.94 Å and 4 Y (2 at 3.26 and 2 at 3.30 Å)", "Ga": "4 Rh at 2.45 Å, 1 Ge at 2.52 Å and 4 Y at 3.20 Å", "Ge": "4 Rh at 2.42 Å, 1 Ga at 2.52 Å and 4 Y at 3.20 Å [1 more Y at 3.81 Å]"}, "lowest_mixture_of_other_formulas": [{"formula": "Y4Rh7Ge6", "space_group": "Im-3m", "share_of_atoms": 0.567, "formation_energy_eV_per_atom": -1.001, "structure_is_by_analogy": true}, {"formula": "Y2Rh3Ga5", "space_group": "Ibam", "share_of_atoms": 0.222, "formation_energy_eV_per_atom": -0.876, "structure_is_from": "OQMD"}, {"formula": "RhGa", "space_group": "Pm-3m", "share_of_atoms": 0.111, "formation_energy_eV_per_atom": -0.727, "structure_is_from": "the Materials Project"}, {"formula": "Y2Rh4Ga3", "space_group": "Cmce", "share_of_atoms": 0.1, "formation_energy_eV_per_atom": -0.909, "structure_is_from": "OQMD"}], "energy_above_that_mixture_meV_per_atom": -8}, "structure": {"cell": {"a": 4.156, "c": 10.14}, "sites": [["Y", "2a", 0, 0, 0], ["Rh", "4b", 0, 0.5, 0.2472], ["Ga", "2a", 0, 0, 0.3757], ["Ge", "2a", 0, 0, 0.6246]], "relaxed_in": "r²SCAN", "before_relaxation": {"source": "a guess, made by putting other elements into another crystal's structure, and relaxing or resizing it with learned potentials", "space_group": "I4mm", "cell": {"a": 4.162, "c": 10.078}, "sites": [["Y", "2a", 0, 0, 0], ["Rh", "4b", 0, 0.5, 0.2465], ["Ga", "2a", 0, 0, 0.3758], ["Ge", "2a", 0, 0, 0.623]]}}, "notes_on_the_results": {"notes": ["The relaxed crystal is itself among the listed phases, one built by analogy with a form of CeRh₂GeSi.", "No lower state came from starting with parallel spins."]}, "run_times": {"relaxation_and_ground_state": ["The learned potential PET-MAD, first guess at the structure, which DFT may not use (5 atoms): 8 s on 4 vCPUs (Intel Xeon).", "r²SCAN single point, 5 runs (5 atoms): from 9 s (400 k-points, light settings) to 15 s (972 k-points) on 4 vCPUs (AMD EPYC), summing to 56 s.", "r²SCAN relaxation, 2 runs (5 atoms, 5 steps): 16 s (512 k-points) and 29 s (972 k-points) on 4 vCPUs (AMD EPYC).", "r²SCAN single point with band energies (5 atoms, 512 k-points, bands at 210 k-points): 21 s on 4 vCPUs (AMD EPYC).", "Together these used 8.7 vCPU-minutes."]}}